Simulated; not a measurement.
{"step": "the O vacancy + H₂ → 2 H on its cations", "site": "a vacancy of O", "place": "1.5 Å into the amorphous HfO₂ from interface 2, amorphous InGaZnO₄ over amorphous HfO₂", "stack": "amorphous HfO₂ on amorphous InGaZnO₄", "series": ["the reactions of one O vacancy (at O111, a vacancy of O) in a stack of amorphous HfO₂ on amorphous InGaZnO₄, by the reagent", "the step the O vacancy + H₂ → 2 H on its cations, at the O vacancy of amorphous HfO₂ in a stack of amorphous HfO₂ on amorphous InGaZnO₄, by its depth at interface 2, amorphous InGaZnO₄ over amorphous HfO₂", "the O vacancy + H₂ → 2 H on its cations, at the vacancy that O111 leaves in a stack of amorphous HfO₂ on amorphous InGa₃Zn₂O₈, and in stacks made from the same glass, by the channel's share of In among In and Ga"], "model": "The clean cell has 260 atoms and is 11.0 × 11.0 Å in the plane. It repeats 14 Å of amorphous InGaZnO₄ and 12 Å of amorphous HfO₂, with no vacuum. The periodic stack has 14 Å of amorphous InGaZnO₄ and 12 Å of amorphous HfO₂, with two abrupt interfaces and no hydrogen. Both glasses were melted and quenched together, with walls to keep their cations from mixing, on the learned potential NEP89, and then annealed on the learned potential PET-MAD, while a restraint kept the layers from polarising along the normal. This one was chosen from 8 that r²SCAN relaxed, by their energies, gaps, built-in fields and odd coordinations. r²SCAN aged it by keeping whichever of 280 local disturbances lowered it, and relaxed its atoms and its period at a fixed area. It is one model of many possible local structures.", "method": "Plane-wave PAW DFT in our DFT code, with waves that fade out about a cutoff of 510 eV and end at 561, the one k-point (¼, ¼, ¼) and 0.01 eV of Gaussian smearing. A model of springs sketched routes for this step, with its possible partners and the sides from which they meet. A learned potential followed those, and proposed 2 routes. The meta-GGA r²SCAN took a single point at each one's top, and relaxed the ends of each, with all atoms free in a fixed lattice. It ran a climbing-image nudged elastic band of five inner images on 1 of them. The screened hybrid HSE06 then relaxed that route's ends and band again. The values in the double range-separated hybrid HISS are single points on HSE06's structures. The values in r²SCAN+rVV10 and the GGA RPBE are single points on r²SCAN's structures. The periodic images of each stage's fitted dipole are removed by this study's own model of layered dielectrics. Every functional's start, top and end were solved with a search for lower electronic states. This is one step at one site of one model, and another mechanism can be lower. The energies have no vibrations, tunnelling or temperature.", "known_errors": "Against 10 measured activation energies of H₂'s reaction with dangling bonds and of the H's loss, with zero-point terms, HSE06 was 0.35 eV off on average (16% of their size). That missed our marks, but beat predicting no change between like cases. The others' mean misses were: HISS 0.36 eV (17%), r²SCAN 0.39 eV (18%). At the Si and Ge of a channel, its barriers counted from H₂ in the gas were on average 0.33 eV too low (21%), and its energies to free an H atom 0.48 eV too high (18%). Some of the measured barriers count from H₂ dissolved in the oxide, which could move that first error by 0.1 eV (6%) either way. Those are all in Si, SiGe, SiC or SiO₂, and no other material's, passivant's or step's energy was checked. In 124 cases, VASP's r²SCAN barrier on the same structures differed by 0.01 eV on average (0.9%). A site alone was relaxed once from the clean stack's structure, with no search for lower forms. ", "notes": ["In r²SCAN another route's start, with the reactants placed otherwise, lies 0.09 eV under this one's, so the barrier from there is that much higher."], "conventions": "The reaction energy is the end's less the start's. Each is this route's own local minimum, with the reactants or the products side by side, and their lowest form can lie well under it. Atoms keep their numbers in the clean stack, but for added ones and the site's own H, which follow those, and z runs across the layers. Each near atom is given in one periodic image, so a bond may cross the cell's edge. An IAO charge is an atom's charge in our DFT code's intrinsic atomic orbitals.", "bonds_in_HSE06": {"broken": ["H261–H262"], "formed": ["In31–H262", "Hf151–H261", "Hf151–H262", "Hf157–H261"]}, "barrier_eV": {"HSE06": 0.52, "HISS": 0.57, "r²SCAN": 0.46, "r²SCAN+rVV10": 0.47, "RPBE": 0.47}, "reverse_barrier_eV": {"HSE06": 1.1, "HISS": 1.28, "r²SCAN": 1.03, "r²SCAN+rVV10": 1.02, "RPBE": 0.87}, "reaction_energy_eV": {"HSE06": -0.58, "HISS": -0.71, "r²SCAN": -0.57, "r²SCAN+rVV10": -0.55, "RPBE": -0.4}, "eV over the neutral site alone and H₂ in the gas": {"start": {"HSE06": 0.8, "HISS": 0.75, "r²SCAN": 0.72, "r²SCAN+rVV10": 0.58}, "end": {"HSE06": 0.22, "HISS": 0.05, "r²SCAN": 0.14, "r²SCAN+rVV10": 0.03, "RPBE": 0.77}}, "agreement_of_the_functionals": {"spread_of_the_barrier": "0.11 eV, or 21% of HSE06's barrier", "all_give_the_reaction_energy_one_sign": true}, "paths": {"HSE06": {"distance_along_it_angstrom": [0.0, 0.63, 1.34, 2.05, 2.73, 3.55, 4.46], "uncorrected_energy_eV": [0.0, 0.12, 0.29, 0.36, 0.51, -0.35, -0.6], "lengths_angstrom": {"In31–H262": [3.88, 3.44, 2.98, 2.59, 2.16, 1.76, 1.74], "Hf151–H261": [3.39, 3.2, 2.81, 2.53, 2.42, 2.39, 2.34], "Hf151–H262": [2.65, 2.53, 2.48, 2.4, 2.3, 2.23, 2.12], "Hf152–H261": [2.2, 2.21, 2.34, 2.38, 2.14, 1.96, 1.96], "Hf157–H261": [2.92, 2.79, 2.64, 2.45, 2.38, 2.34, 2.25], "H261–H262": [0.76, 0.76, 0.77, 0.79, 0.95, 1.79, 2.02]}}, "r²SCAN": {"distance_along_it_angstrom": [0.0, 0.66, 1.99, 2.67, 3.55, 4.42], "uncorrected_energy_eV": [0.0, 0.13, 0.27, 0.33, 0.45, -0.37, -0.59], "lengths_angstrom": {"In31–H262": [3.85, 3.4, 2.98, 2.6, 2.17, 1.76, 1.74], "Hf151–H261": [3.38, 3.17, 2.81, 2.54, 2.4, 2.4, 2.3], "Hf151–H262": [2.64, 2.53, 2.47, 2.39, 2.29, 2.18, 2.11], "Hf152–H261": [2.21, 2.22, 2.33, 2.38, 2.15, 1.95, 1.96], "Hf157–H261": [2.94, 2.81, 2.67, 2.48, 2.41, 2.35, 2.28], "H261–H262": [0.76, 0.76, 0.77, 0.79, 0.94, 1.82, 2.03]}}}, "hydrogen's_vibrations_in_r²SCAN": {"moving_atoms_with_all_others_held": ["H261", "H262"], "harmonic_modes_per_cm": {"start": [463, 624, 686, 742, 974, 4122], "top": ["308i", 709, 872, 1260, 1312, 1762], "end": [553, 829, 862, 1093, 1417, 1807], "H₂ in the gas": [4437]}, "zero_point_energy_to_add_eV": {"barrier": {"H": -0.105, "D": -0.074}, "top_over_H₂_in_the_gas": {"H": 0.09, "D": 0.06}, "reverse_barrier": {"H": -0.04, "D": -0.028}, "reaction_energy": {"H": -0.065, "D": -0.046}}}, "rates": {"about": "Estimates as (kT/h) exp(−barrier/kT), with any zero-point term above, and with no entropy or tunnelling. They are for atoms that already lie as at that end, so the supply of a reactant isn't in them. A barrier under 0.15 eV has none, nor has a path with no top between its ends, or an end that is held or that lies over a dip. The isotope ratio is from the harmonic partition functions of the modes above. An error of 0.1 eV is a factor of 18 at 125 °C, and of 6 at 400 °C.", "forward at 125 °C": {"log10_per_second": {"HSE06": 7.7, "HISS": 7.0, "r²SCAN": 8.4, "r²SCAN+rVV10": 8.3, "RPBE": 8.3}, "spread_in_decades": 1.4, "rate_over_that_with_D_for_every_moving_H": 3.3}, "forward at 400 °C": {"log10_per_second": {"HSE06": 10.0, "HISS": 9.7, "r²SCAN": 10.5, "r²SCAN+rVV10": 10.4, "RPBE": 10.4}, "spread_in_decades": 0.8, "rate_over_that_with_D_for_every_moving_H": 2.4}, "reverse at 125 °C": {"log10_per_second": {"HSE06": -0.5, "HISS": -2.8, "r²SCAN": 0.4, "r²SCAN+rVV10": 0.5, "RPBE": 2.4}, "spread_in_decades": 5.2, "rate_over_that_with_D_for_every_moving_H": 1.6}, "reverse at 400 °C": {"log10_per_second": {"HSE06": 5.2, "HISS": 3.9, "r²SCAN": 5.7, "r²SCAN+rVV10": 5.8, "RPBE": 6.9}, "spread_in_decades": 3.0, "rate_over_that_with_D_for_every_moving_H": 1.5}}, "electrons_in_HSE06": {"gap of amorphous InGaZnO₄, eV": 2.62, "start": {"iao_charges": {"H261": 0.03, "H262": 0.04, "In31": 0.49, "Hf152": 1.43, "Hf151": 1.45, "Hf157": 1.54}, "localised orbitals over the valence edge of amorphous InGaZnO₄": [{"eV": 1.62, "spin": "both", "filling": 1.0, "largest_shares": {"In31": 0.38, "O233": 0.07, "Hf151": 0.07}}, {"eV": 5.33, "spin": "both", "filling": 0.0, "largest_shares": {"Hf152": 0.13, "In31": 0.1, "H262": 0.04, "Hf157": 0.04}}]}, "top": {"iao_charges": {"H261": -0.1, "H262": 0.0, "In31": 0.62, "Hf152": 1.46, "Hf151": 1.45, "Hf157": 1.51}, "localised orbitals over the valence edge of amorphous InGaZnO₄": [{"eV": 1.94, "spin": "both", "filling": 1.0, "largest_shares": {"In31": 0.23, "H262": 0.17, "H261": 0.15, "O233": 0.06}}]}, "end": {"iao_charges": {"H261": -0.3, "H262": -0.2, "In31": 1.03, "Hf152": 1.45, "Hf151": 1.47, "Hf157": 1.53}, "localised orbitals over the valence edge of amorphous InGaZnO₄": [{"eV": 0.42, "spin": "both", "filling": 1.0, "largest_shares": {"H261": 0.24, "O200": 0.12, "H262": 0.12, "O224": 0.07}}]}}, "ends_in_HSE06": {"start": [{"atom": "H261", "bonds_angstrom": {"H262": 0.758, "Hf152": 2.205}, "bond_angles_degrees": [88.5]}, {"atom": "H262", "bonds_angstrom": {"H261": 0.758}}, {"atom": "In31", "bonds_angstrom": {"O62": 2.158, "O75": 2.257, "O233": 2.354, "Hf151": 3.227}, "bond_angles_degrees": [65.7, 92.7, 95.7, 96.8, 101.9, 163.8]}, {"atom": "Hf152", "bonds_angstrom": {"O67": 1.991, "O224": 2.012, "O233": 2.025, "O107": 2.145, "O192": 2.146, "H261": 2.205}}, {"atom": "Hf151", "bonds_angstrom": {"O106": 1.99, "O200": 2.048, "O61": 2.05, "O100": 2.057, "O192": 2.176, "In31": 3.227}}, {"atom": "Hf157", "bonds_angstrom": {"O86": 1.968, "O205": 1.979, "O138": 1.993, "O224": 2.078, "O71": 2.176}}], "end": [{"atom": "H261", "bonds_angstrom": {"Hf152": 1.964, "Hf157": 2.248, "Hf151": 2.337}, "bond_angles_degrees": [108.8, 110.4, 140.2]}, {"atom": "H262", "bonds_angstrom": {"In31": 1.738, "Hf151": 2.122}, "bond_angles_degrees": [125.2]}, {"atom": "In31", "bonds_angstrom": {"H262": 1.738, "O62": 2.058, "O75": 2.096, "O233": 2.183, "O207": 2.318}}, {"atom": "Hf152", "bonds_angstrom": {"H261": 1.964, "O67": 1.97, "O224": 2.031, "O233": 2.048, "O192": 2.156, "O107": 2.194}}, {"atom": "Hf151", "bonds_angstrom": {"O106": 2.032, "O200": 2.036, "O100": 2.065, "O61": 2.119, "H262": 2.122, "O192": 2.168, "H261": 2.337}}, {"atom": "Hf157", "bonds_angstrom": {"O86": 1.989, "O205": 2.002, "O138": 2.023, "O224": 2.079, "O71": 2.16, "H261": 2.248}}]}, "near_atoms_in_HSE06_angstrom": {"start": {"H262": [-1.66, -0.5, -0.95], "H261": [-1.74, -1.25, -0.99], "In31": [1.08, 0.64, 1.55], "Hf152": [-1.43, -1.36, 1.19], "Hf151": [2.02, -0.31], "O192": [-2.13, 0.66, 1.09], "O205": [1.56, -0.03, -2.02], "Hf157": [1.09, -1.84, -1.37], "O224": [-0.33, -2.53, -0.03], "O200": [1.04, -2.1], "O233": [-0.42, -0.66, 2.8], "O86": [2.53, -2.3, -0.1], "O71": [-0.33, -1.62, -3.0], "O100": [0.1, 3.34, -1.25], "O61": [-0.71, 3.31, 1.22], "O244": [3.53, 0.68, -0.24], "O62": [2.89, -0.3, 2.26], "O67": [-3.05, -2.34, 0.58], "O75": [0.31, 1.65, 3.41], "O207": [1.93, 3.03, 1.39], "O106": [-3.02, 2.59, -0.76], "O107": [-1.18, -3.04, 2.5], "O189": [-4.22, 0.18, -0.61], "O184": [-2.51, -2.93, -1.84], "Hf142": [-3.61, 1.19, -2.34], "O138": [2.07, -2.78, -2.84], "Hf145": [-1.79, -4.17, -0.35], "O135": [-3.54, -0.75, -2.86], "Hf141": [-4.27, -1.87], "Hf153": [-2.24, -1.93, -3.82], "O231": [-2.76, 3.97], "O203": [1.48, -0.77, 4.76], "In27": [1.39, 3.43, 3.49], "O234": [2.72, 1.87, 4.48]}, "top, those over 0.1 Å from the start": {"H262": [0.0, 0.0, 0.0], "H261": [-0.65, -0.39, -0.58], "In31": [1.16, 0.77, 1.65]}, "end, those over 0.1 Å from the start": {"H262": [0.75, 1.04, 0.24], "H261": [-0.51, -0.41, -0.37], "In31": [1.27, 0.85, 1.89], "Hf152": [-1.41, -1.37, 1.09], "Hf151": [-1.12, 1.84, -0.37], "Hf157": [0.98, -1.8, -1.34], "O224": [-0.38, -2.7, -0.05], "O200": [-1.44, 1.02, -2.2], "O233": [-0.22, -0.6, 2.56], "O86": [2.44, -2.23, -0.06], "O100": [0.11, 3.23, -1.27], "O75": [0.26, 1.74, 3.5], "O207": [1.96, 3.03, 1.5], "O107": [-1.07, -2.96, 2.56], "O231": [-2.66, -1.12, 3.89], "In27": [1.41, 3.5, 3.59]}}, "run_times": ["r²SCAN relaxation in our DFT code (260 atoms): 120 s on 16 vCPUs (AMD EPYC).", "r²SCAN single point with a search for lower states in our DFT code, 5 runs (259 to 261 atoms): 162 to 660 s each on 32 vCPUs (AMD EPYC, Intel Xeon).", "sketches of the reaction's routes from a model of springs: 4 s on 2 vCPUs (AMD EPYC).", "searches for saddles and their ends with a learned potential, and not DFT (261 atoms): 53 s on one shared H100.", "r²SCAN single point in our DFT code, 2 runs (261 atoms): 88 to 188 s each on 16 vCPUs (AMD EPYC, Intel Xeon).", "r²SCAN relaxation of a reaction's end in our DFT code, 5 runs (259 to 261 atoms): 182 to 397 s each on 16 vCPUs (AMD EPYC, Intel Xeon).", "r²SCAN elastic band in our DFT code (261 atoms): 872 s on 32 vCPUs (Intel Xeon).", "HSE06 relaxation in our DFT code (260 atoms): 395 s on 32 vCPUs (AMD EPYC).", "HSE06 single point with a search for lower states in our DFT code (260 atoms): 70 s on one H100.", "HSE06 relaxation of a reaction's end in our DFT code, 3 runs (259 to 261 atoms): 19 to 23 s each on one H200.", "HSE06 elastic band in our DFT code (261 atoms): 137 s on one H200.", "HSE06 single point with a search for lower states in our DFT code, 4 runs (259 to 261 atoms): 58 to 70 s each on one H200.", "HISS single point with a search for lower states in our DFT code, 5 runs (259 to 261 atoms): 78 to 98 s each on one H200.", "RPBE single point with a search for lower states in our DFT code, 5 runs (259 to 261 atoms): 87 to 214 s each on 32 vCPUs (AMD EPYC, Intel Xeon).", "r²SCAN+rVV10 single point with a search for lower states in our DFT code, 5 runs (259 to 261 atoms): 98 to 147 s each on 32 vCPUs (AMD EPYC, Intel Xeon).", "r²SCAN displacements of hydrogen in our DFT code, 3 runs (261 atoms): 819 to 1,416 s each on 16 vCPUs (Intel Xeon)."]}